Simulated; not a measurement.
{"formula": "C8H8Ag2N6O7S", "space_group": "Cc", "property": "effective masses", "method": {"name": "r²SCAN+rVV10 without spin–orbit coupling or phonons, as the bare bands' conductivity masses, averaged over each edge's carriers at 300 K", "program": "The DFT code and BoltzTraP2 26.3.1"}, "notes": ["A carrier's mass is the harmonic mean over directions.", "The distance to the next band is the least at one k-point, among the states within 0.1 eV of the edge.", "A density-of-states mass gives the effective density of states at 300 K, and can lie under the conductivity mass where a band isn't parabolic.", "Values are capped at 50 mₑ. A heavier mass is only rough, and the interpolation's noise can make it far too light.", "Coordinates of k are in the reciprocal axes of the conventional cell.", "The remaining notes are on the crystal's structure and ground state.", "r²SCAN+rVV10 puts Cu's and Ag's filled d levels too high, so such a compound's gap is typically 0.6 to 1.1 eV too narrow, and can close."], "caution": "Some of these results are doubtful; see the notes after them.", "structure": {"cell": {"a": 8.488, "b": 22.544, "c": 7.637, "beta": 105.38}, "sites": [["Ag", "4a", 0, 0.0062, 0], ["Ag", "4a", 0.0455, 0.3281, 0.6696], ["C", "4a", 0.1945, 0.1048, 0.6722], ["C", "4a", 0.2502, 0.3059, 0.3722], ["C", "4a", 0.3051, 0.137, 0.805], ["C", "4a", 0.3102, 0.2352, 0.5929], ["C", "4a", 0.3001, 0.0188, 0.817], ["C", "4a", 0.3412, 0.2759, 0.2746], ["C", "4a", 0.4011, 0.2042, 0.495], ["C", "4a", 0.4062, 0.0515, 0.952], ["O", "4a", 0.0527, 0.1731, 0.2805], ["O", "4a", 0.0926, 0.4322, 0.1321], ["O", "4a", 0.1433, 0.1129, 0.1071], ["O", "4a", 0.1807, 0.5012, 0.3341], ["O", "4a", 0.254, 0.3634, 0.92], ["O", "4a", 0.3529, 0.4419, 0.2573], ["O", "4a", 0.4492, 0.4155, 0.7259], ["N", "4a", 0.0498, 0.1245, 0.204], ["N", "4a", 0.1949, 0.0456, 0.6775], ["N", "4a", 0.2069, 0.4589, 0.2411], ["N", "4a", 0.2335, 0.2855, 0.5301], ["N", "4a", 0.4148, 0.2246, 0.3364], ["N", "4a", 0.4105, 0.1105, 0.9445], ["H", "4a", -0.011, 0.47, 0.5668], ["H", "4a", 0.1052, 0.1266, 0.5631], ["H", "4a", 0.1887, 0.3471, 0.3222], ["H", "4a", 0.212, 0.3934, 0.9873], ["H", "4a", 0.3255, 0.3842, 0.8582], ["H", "4a", 0.3006, 0.0293, 0.319], ["H", "4a", 0.3538, 0.2932, 0.1466], ["H", "4a", 0.463, 0.1629, 0.5442], ["S", "4a", 0.3005, 0.2152, 0.8129]], "relaxed_in": "r²SCAN+rVV10", "starting_structure": "a measured one from the Crystallography Open Database"}, "values": {"electron_mass_mₑ": 11, "electron_masses_by_direction_mₑ": {"at 7° from [101]": 9.2, "along b": 12, "along [10−1]": 14}, "electron_mass_within_layers_mₑ": 11, "electron_density_of_states_mass_mₑ": 8.8, "effective_density_of_conduction_states_at_300_K_per_cm3": 6.5e+20, "conduction_bottom_at": "near k = (0.35, 1, −0.44)", "distance_to_the_next_conduction_band_eV": 0.0, "hole_mass_mₑ": 41, "hole_masses_by_direction_mₑ": {"at 20° from [101]": 26, "along b": "over 50", "at 14° from [10−1]": "over 50"}, "hole_mass_within_layers_mₑ": 38, "hole_density_of_states_mass_mₑ": 18, "effective_density_of_valence_states_at_300_K_per_cm3": 1.9e+21, "valence_top_at": "near k = (0.35, 1, −0.44)", "distance_to_the_next_valence_band_eV": 0.0}, "ground_state": {"method": "r²SCAN+rVV10", "program": "dft", "energy_above_hull_meV_per_atom": 498, "magnetic_order": "none"}, "notes_on_the_results": {"notes": ["Holes, whose edge lies at a point near k = (0.35, 1, −0.44): 26.4 mₑ at 20° from [101], 51 along b and 66 at 14° from [10−1], with a harmonic mean of 41.4. Within the layers the mass runs from 26.4 mₑ at 20° from [101] to 66 at 14° from [10−1], with a harmonic mean of 37.7, or 34.6 with the heavier counted as 50. Their density-of-states mass, with all bands and valleys, is 18.1 mₑ. At the edge's own wavevector, the next band lies 0.03 eV lower. Among the states within 0.1 eV of the edge, that vertical distance falls to zero.", "The remaining notes are on the crystal's structure and ground state.", "Its volume ends 5% smaller than in the measured structure from which it began. The calculation leaves out thermal and zero-point expansion."], "on_the_method": {"known_error": "We have no test on bands as narrow as its electrons' and holes', whose masses depend strongly on the functional, and whose real carriers often hop as small polarons."}}, "run_times": {"this_property": ["r²SCAN+rVV10 single point with band energies, 6 runs (64 atoms, 15 k-points): from 15 s (bands at 2 k-points) to 5.5 min (bands at 320 k-points) on 16 vCPUs (AMD EPYC), summing to 14 min.", "BoltzTraP2, band interpolation and Boltzmann transport (64 atoms, 11 bands, 209 irreducible k-points): 5 s on 4 vCPUs (AMD EPYC).", "Together these used 3.7 vCPU-hours."]}}